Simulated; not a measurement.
{"formula": "AgFeO3", "space_group": "R-3", "property": "Bader charges", "method": {"name": "r²SCAN+U (U = 2.5 eV on Fe), with Bader's analysis of the density", "program": "our DFT code", "known_error": "In our tests on over 100 crystals, our DFT code's and VASP's mean charges of an element differed by 0.01 e in the median, and by about 0.3 e at most, in perchlorates, where our DFT code's match a calculation with all the electrons."}, "notes": ["A Bader charge is not an oxidation state: in a salt it's usually smaller, and in an alloy it also counts how the atoms share the space.", "Our own script averages the atoms' charges, and gives any maximum of the density on a bond between two like atoms of a non-metal or metalloid to those atoms.", "Electrons between the atoms, as in an electride, count as an atom's unless the density has a maximum there.", "The remaining notes are on the crystal's structure and ground state.", "r²SCAN+U can choose the wrong magnetic order, or give one to a crystal that really has none."], "caution": "The crystal's structure or ground state is in some doubt; see the notes after the results.", "values": {"mean_charges_e": {"Ag": 1.14, "Fe": 1.93, "O": -1.03}, "mean_basin_volumes_Å3": {"Ag": 13.5, "Fe": 7.4, "O": 11.9}}, "structure": {"cell": {"a": 5.177, "c": 14.594}, "sites": [["Ag", "6c", 0, 0, 0.1477], ["Fe", "6c", 0, 0, 0.3473], ["O", "18f", 0.0161, 0.3772, 0.9245]], "relaxed_in": "r²SCAN+U (U = 2.5 eV on Fe)", "starting_structure": "a calculated one from the Open Quantum Materials Database"}, "ground_state": {"method": "r²SCAN+U", "program": "our DFT code", "energy_above_hull_meV_per_atom": 131, "magnetic_order": "ferrimagnetic"}, "notes_on_the_results": {"notes": ["The remaining notes are on the crystal's structure and ground state.", "The gap depends on the magnetic order: on the k-points of the final runs in r²SCAN+U, an order with opposed spins at +14.1 meV per Ag or Fe atom has a gap of about 0.4 eV, where the given order has none.", "The crystal comes out as a metal with its U, which suits insulators: a U favours moments, and an order of charges or orbitals that would open a gap can be missed."]}, "run_times": {"this_property": ["Our DFT code, r²SCAN+U single point with Bader charges (10 atoms, 800 k-points, spin-polarised): 24 s on 16 vCPUs (AMD EPYC)."]}}